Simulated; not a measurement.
{"formula": "Lu1.8In0.2Si2O7", "space_group": "C2/m", "property": "random alloy", "of": {"alloy": "(Lu1-xInx)2Si2O7", "x": 0.1}, "method": {"name": "r²SCAN on a special quasirandom cell of 110 atoms, at 0 K and without the entropy of mixing; the gap is HSE06's without spin–orbit coupling, self-consistent on one k-point, plus what a dense mesh adds in the end members, and with degenerate band edges averaged", "program": "The DFT code, and icet 4.0 for the arrangement"}, "notes": ["In our tests two codes' mixing energies differed by up to 1.3 meV per atom, which here would be 0.08 eV in the interaction parameter.", "The cell holds only 2 In atoms, so it is a rough stand-in for a random alloy, above all for the bowing.", "The distances are means over each shared site's 6 nearest atoms.", "Our list of phases has no other structure of this formula, so none was compared."], "structure": {"cell": {"a": 6.749, "b": 8.809, "c": 4.725, "beta": 102.11}, "sites": [[{"Lu": 0.9, "In": 0.1}, "4g", 0, 0.3075, 0], ["Si", "4i", 0.2201, 0, 0.4114], ["O", "2c", 0, 0, 0.5], ["O", "4i", 0.3849, 0, 0.7155], ["O", "8j", 0.2362, 0.152, 0.2196]], "relaxed_in": "r²SCAN", "starting_structure": "one between the relaxed Lu2Si2O7 and In2Si2O7, both begun in the structure of Lu2Si2O7, which is a measured one from the Crystallography Open Database"}, "values": {"band_gap_eV": 6.04, "band_gap_with_spin_orbit_eV": 5.96, "gap_type": "direct", "valence_top_at": "Γ", "conduction_bottom_at": "Γ", "bowing_at_this_x_eV": 3.61, "bowing_with_spin_orbit_eV": 3.67, "end_members_gaps_in_this_structure_eV": {"Lu2Si2O7": 6.54, "In2Si2O7": 4.72}, "mixing_energy_meV_per_atom": 1.4, "interaction_parameter_eV_per_shared_site": 0.085, "formation_energy_eV_per_atom": -3.386, "density_g_per_cm3": 6.12, "volume_Å3_per_atom": 12.48, "volume_above_vegards_law_percent": 0.0, "mean_nearest_neighbour_distances_Å": {"Lu–O": 2.22, "In–O": 2.19}}, "ground_state": {"method": "r²SCAN", "program": "dft", "energy_above_hull_meV_per_atom": 1}, "notes_on_the_results": {"notes": ["The gap with spin–orbit coupling is HSE06's, less the 0.08 eV that the coupling takes from r²SCAN's gap in this cell.", "The bowing is of the gap at Γ, which is 6.54 eV in Lu2Si2O7 and 4.79 in In2Si2O7.", "The structure is the supercell's average, in Lu2Si2O7's symmetry, and the atoms lie up to 0.08 Å from its sites. A learned potential took the relaxation's first steps, and DFT finished it.", "The formation energy is relative to hcp Lu (ferromagnetic in r²SCAN, unlike the real metal; the moments lower it by about 25 meV per atom), tetragonal In, diamond Si and O₂ molecules."], "on_the_method": {"known_error": "In our tests on 19 crystals other than halides to which it gave over 6 eV, HSE06 missed the measured gap, mostly an edge of absorption, by 0.65 eV on average, and was usually too narrow."}}, "run_times": {"this_property": ["r²SCAN single point, 7 runs (11 atoms): from 6 s (75 k-points, spin-polarised) to 16 s (288 k-points) on 4 vCPUs, summing to 71 s.", "r²SCAN relaxation, 4 runs (11 atoms): from 5 s (48 k-points, 2 steps) to 12 s (60 k-points, 7 steps) on 4 vCPUs, summing to 37 s.", "r²SCAN relaxation (110 atoms, 2×2×2 k-mesh, 4 steps): 64 s on 16 vCPUs (AMD EPYC).", "r²SCAN single point with band energies, 5 runs (11 atoms): from 3 s (10 k-points, bands at 6 k-points) to 14 s (75 k-points, bands at 114 k-points) on 4 vCPUs, summing to 35 s.", "r²SCAN single point with band energies, 2 runs: 8 s (11 atoms, 80 k-points, bands at 148 k-points) and 39 s (110 atoms, 1 k-point, bands at 8 k-points) on 16 vCPUs.", "The learned potential PET-MAD, first guess at the structure, which DFT may not use (11 atoms): 18 s on 4 vCPUs (AMD EPYC).", "The learned potential PET-MAD, relaxations of the shaken end members, with the choice of their supercell (110 atoms): 67 s on 4 vCPUs (AMD EPYC).", "HSE06 single point with band energies, 4 runs (11 atoms, bands at 6 k-points): from 9 s (36 k-points) to 21 s (10 k-points) on 16 vCPUs, summing to 63 s.", "icet and the learned potential PET-MAD, search for a special quasirandom structure, and its relaxation to start DFT from (110 atoms): 62 s on 4 vCPUs (AMD EPYC).", "r²SCAN+SOC single point with band energies, 2 runs (11 atoms, 10 k-points, bands at 6 k-points): 5 to 10 s each on 4 vCPUs (AMD EPYC).", "r²SCAN+SOC single point with band energies (110 atoms, 1 k-point, bands at 1 k-point): 62 s on 16 vCPUs (AMD EPYC).", "HSE06 single point with unfolded bands (110 atoms, 1 k-point, bands at 6 k-points): 40 min on 16 vCPUs (AMD EPYC).", "Together these used 12 vCPU-hours.", "Its runs, timed or not, include those on its pure end members."]}}